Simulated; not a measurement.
{"formula": "KHCO3", "space_group": "P2_1/c", "property": "infrared spectrum", "method": {"name": "r²SCAN+rVV10, from the harmonic vibrations at Γ and the Born charges, with the response to a field in r²SCAN", "program": "dft", "known_error": "In our tests of r²SCAN on 200 measured infrared and Raman lines of 41 crystals, half of the frequencies were within 1.6% and nine in ten within 7%, soft ones worst, but no intensity was compared with a measurement."}, "notes": ["By symmetry, the optical modes are 18Ag + 18Bg, seen in Raman spectra alone; and 17Au + 16Bu, seen in infrared spectra alone.", "Only a few kinds of bond are examined in naming a mode's motion, so it may also stretch others.", "The lines are at their harmonic, transverse frequencies. Stability away from Γ wasn't calculated. Intensities are areas, averaged over directions and for a mole of the formula as it's written. A relative one has the largest as 100, and is null where symmetry forbids the line. Brackets give the direction of the field that is absorbed. Only the main shares of the kinetic energy are given.", "The remaining notes are on the crystal's structure and ground state.", "The gap in r²SCAN+rVV10 is typically 20 to 30% too narrow, by our tests."], "caution": "Some of these results are doubtful; see the notes after them.", "values": {"infrared_active_lines": 33, "strongest_line_cm-1": 2859, "its_intensity_km_per_mol": 2840, "total_intensity_km_per_mol": 5814, "highest_polar_longitudinal_frequency_cm-1": 3003, "lines": [{"frequency_cm-1": 37, "symmetry": "Ag", "relative_intensity": null, "raman_active": true, "kinetic_energy": "O 58%, K 30%", "motion": "shifts HCO₃ groups"}, {"frequency_cm-1": 43, "symmetry": "Bg", "relative_intensity": null, "raman_active": true, "kinetic_energy": "K 45%, O 45%"}, {"frequency_cm-1": 66, "symmetry": "Bu (⊥ b)", "relative_intensity": 0, "raman_active": false, "kinetic_energy": "O 52%, K 34%", "motion": "shifts HCO₃ groups"}, {"frequency_cm-1": 76, "symmetry": "Au (∥ b)", "relative_intensity": 0, "raman_active": false, "kinetic_energy": "O 46%, K 43%"}, {"frequency_cm-1": 81, "symmetry": "Bg", "relative_intensity": null, "raman_active": true, "kinetic_energy": "O 66%, K 22%", "motion": "shifts HCO₃ groups"}, {"frequency_cm-1": 102, "symmetry": "Ag", "relative_intensity": null, "raman_active": true, "kinetic_energy": "K 61%, O 35%"}, {"frequency_cm-1": 109, "symmetry": "Ag", "relative_intensity": null, "raman_active": true, "kinetic_energy": "O 71%, K 26%", "motion": "turns HCO₃ groups"}, {"frequency_cm-1": 116, "symmetry": "Bg", "relative_intensity": null, "raman_active": true, "kinetic_energy": "O 76%, K 21%", "motion": "turns HCO₃ groups"}, {"frequency_cm-1": 118, "symmetry": "Au (∥ b)", "relative_intensity": 0, "raman_active": false, "kinetic_energy": "O 78%, C 18%", "motion": "shifts HCO₃ groups"}, {"frequency_cm-1": 123, "symmetry": "Bg", "relative_intensity": null, "raman_active": true, "kinetic_energy": "K 77%, O 19%"}, {"frequency_cm-1": 125, "symmetry": "Au (∥ b)", "relative_intensity": 0, "raman_active": false, "kinetic_energy": "O 45%, K 45%"}, {"frequency_cm-1": 125, "symmetry": "Ag", "relative_intensity": null, "raman_active": true, "kinetic_energy": "O 62%, K 26%", "motion": "shifts HCO₃ groups"}, {"frequency_cm-1": 141, "symmetry": "Au (∥ b)", "relative_intensity": 0, "raman_active": false, "kinetic_energy": "K 55%, O 44%"}, {"frequency_cm-1": 143, "symmetry": "Ag", "relative_intensity": null, "raman_active": true, "kinetic_energy": "K 67%, O 31%"}, {"frequency_cm-1": 144, "symmetry": "Bu (⊥ b)", "relative_intensity": 1, "raman_active": false, "kinetic_energy": "O 67%, K 29%", "motion": "turns HCO₃ groups"}, {"frequency_cm-1": 146, "symmetry": "Bu (⊥ b)", "relative_intensity": 0, "raman_active": false, "kinetic_energy": "O 62%, K 33%"}, {"frequency_cm-1": 148, "symmetry": "Bg", "relative_intensity": null, "raman_active": true, "kinetic_energy": "O 49%, K 47%"}, {"frequency_cm-1": 150, "symmetry": "Ag", "relative_intensity": null, "raman_active": true, "kinetic_energy": "K 70%, O 27%"}, {"frequency_cm-1": 152, "symmetry": "Au (∥ b)", "relative_intensity": 0, "raman_active": false, "kinetic_energy": "O 55%, K 42%"}, {"frequency_cm-1": 164, "symmetry": "Bu (⊥ b)", "relative_intensity": 0, "raman_active": false, "kinetic_energy": "O 73%, K 23%", "motion": "turns HCO₃ groups"}, {"frequency_cm-1": 166, "symmetry": "Au (∥ b)", "relative_intensity": 3, "raman_active": false, "kinetic_energy": "K 54%, O 40%"}, {"frequency_cm-1": 173, "symmetry": "Bg", "relative_intensity": null, "raman_active": true, "kinetic_energy": "K 52%, O 39%"}, {"frequency_cm-1": 174, "symmetry": "Bu (⊥ b)", "relative_intensity": 1, "raman_active": false, "kinetic_energy": "K 54%, O 39%"}, {"frequency_cm-1": 188, "symmetry": "Au (∥ b)", "relative_intensity": 0, "raman_active": false, "kinetic_energy": "O 80%, K 17%", "motion": "turns HCO₃ groups"}, {"frequency_cm-1": 189, "symmetry": "Bu (⊥ b)", "relative_intensity": 1, "raman_active": false, "kinetic_energy": "O 50%, K 44%"}, {"frequency_cm-1": 203, "symmetry": "Bg", "relative_intensity": null, "raman_active": true, "kinetic_energy": "O 96%", "motion": "turns HCO₃ groups"}, {"frequency_cm-1": 207, "symmetry": "Ag", "relative_intensity": null, "raman_active": true, "kinetic_energy": "O 91%", "motion": "turns HCO₃ groups"}, {"frequency_cm-1": 235, "symmetry": "Ag", "relative_intensity": null, "raman_active": true, "kinetic_energy": "O 78%"}, {"frequency_cm-1": 239, "symmetry": "Bg", "relative_intensity": null, "raman_active": true, "kinetic_energy": "O 80%", "motion": "turns HCO₃ groups"}, {"frequency_cm-1": 240, "symmetry": "Ag", "relative_intensity": null, "raman_active": true, "kinetic_energy": "O 78%, C 18%", "motion": "shifts HCO₃ groups"}, {"frequency_cm-1": 264, "symmetry": "Bg", "relative_intensity": null, "raman_active": true, "kinetic_energy": "O 60%, K 20%, C 19%", "motion": "shifts HCO₃ groups"}, {"frequency_cm-1": 278, "symmetry": "Bu (⊥ b)", "relative_intensity": 1, "raman_active": false, "kinetic_energy": "O 93%", "motion": "turns HCO₃ groups"}, {"frequency_cm-1": 284, "symmetry": "Au (∥ b)", "relative_intensity": 0, "raman_active": false, "kinetic_energy": "O 94%", "motion": "turns HCO₃ groups"}, {"frequency_cm-1": 641, "symmetry": "Ag", "relative_intensity": null, "raman_active": true, "kinetic_energy": "O 83%", "motion": "bends HCO₃ groups"}, {"frequency_cm-1": 642, "symmetry": "Bg", "relative_intensity": null, "raman_active": true, "kinetic_energy": "O 83%", "motion": "bends HCO₃ groups"}, {"frequency_cm-1": 672, "symmetry": "Au (∥ b)", "relative_intensity": 0, "raman_active": false, "kinetic_energy": "O 85%", "motion": "bends HCO₃ groups"}, {"frequency_cm-1": 672, "symmetry": "Bu (⊥ b)", "relative_intensity": 0, "raman_active": false, "kinetic_energy": "O 86%", "motion": "bends HCO₃ groups"}, {"frequency_cm-1": 677, "symmetry": "Ag", "relative_intensity": null, "raman_active": true, "kinetic_energy": "O 94%", "motion": "bends HCO₃ groups"}, {"frequency_cm-1": 678, "symmetry": "Bg", "relative_intensity": null, "raman_active": true, "kinetic_energy": "O 94%", "motion": "bends HCO₃ groups"}, {"frequency_cm-1": 706, "symmetry": "Bu (⊥ b)", "relative_intensity": 2, "raman_active": false, "kinetic_energy": "O 93%", "motion": "bends HCO₃ groups"}, {"frequency_cm-1": 711, "symmetry": "Au (∥ b)", "relative_intensity": 0, "raman_active": false, "kinetic_energy": "O 93%", "motion": "bends HCO₃ groups"}, {"frequency_cm-1": 819, "symmetry": "Bu (⊥ b)", "relative_intensity": 2, "raman_active": false, "kinetic_energy": "C 79%, O 20%", "motion": "bends HCO₃ groups"}, {"frequency_cm-1": 820, "symmetry": "Au (∥ b)", "relative_intensity": 0, "raman_active": false, "kinetic_energy": "C 79%, O 21%", "motion": "bends HCO₃ groups"}, {"frequency_cm-1": 821, "symmetry": "Ag", "relative_intensity": null, "raman_active": true, "kinetic_energy": "C 80%, O 20%", "motion": "bends HCO₃ groups"}, {"frequency_cm-1": 822, "symmetry": "Bg", "relative_intensity": null, "raman_active": true, "kinetic_energy": "C 80%, O 20%", "motion": "bends HCO₃ groups"}, {"frequency_cm-1": 988, "symmetry": "Ag", "relative_intensity": null, "raman_active": true, "kinetic_energy": "H 96%", "motion": "bends HCO₃ groups"}, {"frequency_cm-1": 988, "symmetry": "Bg", "relative_intensity": null, "raman_active": true, "kinetic_energy": "H 96%", "motion": "bends HCO₃ groups"}, {"frequency_cm-1": 1022, "symmetry": "Bu (⊥ b)", "relative_intensity": 1, "raman_active": false, "kinetic_energy": "O 88%", "motion": "stretches C–O"}, {"frequency_cm-1": 1024, "symmetry": "Au (∥ b)", "relative_intensity": 2, "raman_active": false, "kinetic_energy": "O 85%", "motion": "stretches C–O"}, {"frequency_cm-1": 1037, "symmetry": "Bu (⊥ b)", "relative_intensity": 4, "raman_active": false, "kinetic_energy": "H 96%", "motion": "bends HCO₃ groups"}, {"frequency_cm-1": 1040, "symmetry": "Au (∥ b)", "relative_intensity": 0, "raman_active": false, "kinetic_energy": "H 93%", "motion": "bends HCO₃ groups"}, {"frequency_cm-1": 1045, "symmetry": "Bg", "relative_intensity": null, "raman_active": true, "kinetic_energy": "O 88%", "motion": "stretches C–O"}, {"frequency_cm-1": 1045, "symmetry": "Ag", "relative_intensity": null, "raman_active": true, "kinetic_energy": "O 88%", "motion": "stretches C–O"}, {"frequency_cm-1": 1308, "symmetry": "Ag", "relative_intensity": null, "raman_active": true, "kinetic_energy": "C 61%, O 37%", "motion": "stretches C–O symmetrically"}, {"frequency_cm-1": 1309, "symmetry": "Bg", "relative_intensity": null, "raman_active": true, "kinetic_energy": "C 61%, O 38%", "motion": "stretches C–O"}, {"frequency_cm-1": 1408, "symmetry": "Bu (⊥ b)", "relative_intensity": 6, "raman_active": false, "kinetic_energy": "C 63%, O 35%", "motion": "stretches C–O symmetrically"}, {"frequency_cm-1": 1411, "symmetry": "Au (∥ b)", "relative_intensity": 12, "raman_active": false, "kinetic_energy": "C 53%, O 28%, H 19%", "motion": "stretches C–O"}, {"frequency_cm-1": 1421, "symmetry": "Bu (⊥ b)", "relative_intensity": 20, "raman_active": false, "kinetic_energy": "H 71%, O 16%", "motion": "bends HCO₃ groups"}, {"frequency_cm-1": 1456, "symmetry": "Au (∥ b)", "relative_intensity": 7, "raman_active": false, "kinetic_energy": "H 62%, O 20%, C 18%", "motion": "bends HCO₃ groups"}, {"frequency_cm-1": 1489, "symmetry": "Ag", "relative_intensity": null, "raman_active": true, "kinetic_energy": "H 67%, O 18%", "motion": "bends HCO₃ groups"}, {"frequency_cm-1": 1495, "symmetry": "Bg", "relative_intensity": null, "raman_active": true, "kinetic_energy": "H 71%, O 17%", "motion": "bends HCO₃ groups"}, {"frequency_cm-1": 1648, "symmetry": "Bu (⊥ b)", "relative_intensity": 29, "raman_active": false, "kinetic_energy": "C 59%, O 21%, H 20%", "motion": "stretches C–O antisymmetrically"}, {"frequency_cm-1": 1684, "symmetry": "Au (∥ b)", "relative_intensity": 10, "raman_active": false, "kinetic_energy": "C 65%, O 24%", "motion": "stretches C–O antisymmetrically"}, {"frequency_cm-1": 1691, "symmetry": "Ag", "relative_intensity": null, "raman_active": true, "kinetic_energy": "C 57%, H 25%, O 18%", "motion": "stretches C–O antisymmetrically"}, {"frequency_cm-1": 1710, "symmetry": "Bg", "relative_intensity": null, "raman_active": true, "kinetic_energy": "C 60%, H 21%, O 19%", "motion": "stretches C–O antisymmetrically"}, {"frequency_cm-1": 2737, "symmetry": "Bg", "relative_intensity": null, "raman_active": true, "kinetic_energy": "H 91%", "motion": "stretches O–H"}, {"frequency_cm-1": 2738, "symmetry": "Ag", "relative_intensity": null, "raman_active": true, "kinetic_energy": "H 91%", "motion": "stretches O–H"}, {"frequency_cm-1": 2859, "symmetry": "Bu (⊥ b)", "relative_intensity": 100, "raman_active": false, "kinetic_energy": "H 93%", "motion": "stretches O–H"}, {"frequency_cm-1": 2980, "symmetry": "Au (∥ b)", "relative_intensity": 0, "raman_active": false, "kinetic_energy": "H 94%", "motion": "stretches O–H"}]}, "structure": {"cell": {"a": 3.62, "b": 5.572, "c": 14.984, "beta": 105.48}, "sites": [["K", "4e", 0.0364, 0.0363, 0.166], ["H", "4e", 0.4818, 0.6948, 0.014], ["C", "4e", 0.3761, 0.5266, 0.1182], ["O", "4e", 0.2816, 0.5473, 0.1923], ["O", "4e", 0.4213, 0.7328, 0.0748], ["O", "4e", 0.4321, 0.1703, 0.5816]], "relaxed_in": "r²SCAN+rVV10", "starting_structure": "a measured one, of the deuterated compound, from the Crystallography Open Database"}, "ground_state": {"method": "r²SCAN+rVV10", "program": "dft", "energy_above_hull_meV_per_atom": 0, "magnetic_order": "none"}, "notes_on_the_results": {"notes": ["The Born charges, as means over directions and each element's atoms, are 1.21 for K, 0.79 for H, 1.98 for C and −1.33 for O. A line's dipole needn't follow from the mean Born charges, since their principal values run from 0.25 to 1.77 for H, from 0.43 to 3.11 for C and from −2.35 to −0.54 for O.", "A proton lies in a short hydrogen bond, which harmonic vibrations describe poorly.", "The remaining notes are on the crystal's structure and ground state.", "Its volume ends 5% smaller than in the measured structure from which it began. The calculation leaves out thermal and zero-point expansion."]}, "run_times": {"this_property": ["r²SCAN+rVV10 finite-difference Γ-point phonons with their ground state (24 atoms, 30 k-points): 2.1 min on 16 vCPUs (Intel Xeon).", "r²SCAN DFPT permittivity and Born charges with their ground state (24 atoms, 30 k-points, further k-points of its own for the field's response): 15 s on 16 vCPUs (AMD EPYC).", "Together these used 38 vCPU-minutes."]}}